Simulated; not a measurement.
{"defect": "a vacancy of O", "passivant": "F", "place": "3.1 Å into the amorphous InGaZnO₄ from interface 2, amorphous InGaZnO₄ over amorphous SiO₂", "stack": "amorphous SiO₂ on amorphous InGaZnO₄", "series": ["the passivants of one O vacancy (at O204, a vacancy of O) in a stack of amorphous SiO₂ on amorphous InGaZnO₄, by the passivant", "F at the O vacancy of amorphous InGaZnO₄ in a stack of amorphous SiO₂ on amorphous InGaZnO₄, by its depth at interface 2, amorphous InGaZnO₄ over amorphous SiO₂"], "model": "The clean cell has 245 atoms and is 11.0 × 11.0 Å in the plane. It repeats 14 Å of amorphous InGaZnO₄ and 12 Å of amorphous SiO₂, with no vacuum. The periodic stack has 14 Å of amorphous InGaZnO₄ and 12 Å of amorphous SiO₂, with two abrupt interfaces and no hydrogen. Both glasses were melted and quenched together, with walls to keep their cations from mixing, on the learned potential NEP89, and then annealed on the learned potential PET-MAD, while a restraint kept the layers from polarising along the normal. This one was chosen from 8 that r²SCAN relaxed, by their energies, gaps, built-in fields and odd coordinations. r²SCAN aged it by keeping whichever of 644 local disturbances lowered it, and relaxed its atoms and its period at a fixed area. The disorder of so small a cell leaves a built-in field of about 0.6 V/nm in the amorphous SiO₂, in r²SCAN. It is one model of many possible local structures.", "method": "Plane-wave PAW DFT in our DFT code, with waves that fade out about a cutoff of 510 eV and end at 561, the one k-point (¼, ¼, ¼) and 0.01 eV of Gaussian smearing. The meta-GGA r²SCAN and the screened hybrid HSE06 each relaxed all the atoms, at a fixed lattice. The learned potential PET-MAD, which knows no charge, relaxed 50 starts of the bare defect and 46 with the passivant, and proposed their forms. Rough neutral single points, and then the relaxed states' orbitals, suggested which charges could be stable with the Fermi level between about -0.2 and 2.9 eV on HSE06's scale below. No charge past ±4 was tried, nor past ±2 in a cell that differs from the clean one only by an O atom or an added H. r²SCAN relaxed the likeliest forms, and any that were built by rule, with the charge +2, +1 or 0 when bare and +1 or 0 with the passivant. In each charge that the bare defect or the passivated one held, it also relaxed any new form among the lowest two that another learned potential found from those forms and 32 or more distortions. For the bare and the passivated defect that search had two rounds, whose starts and forms are counted together, repeats included. The second had more and other distortions, and handed up to twice as many forms to r²SCAN. In the end, in the model of the images, one Gaussian and its dipole were replaced, unless that gave a lower energy, by three Gaussian charges of either sign, at the defect's centre and 4 Å above and below it, which add up to its own and are fitted to the far atoms' potential. The forms were then ranked again. HSE06 relaxed the lowest of them, and further starts. Each charge's lowest state was then solved again with a free spin and a search for lower electronic states. A charge counts only if it stays at the defect, and its periodic images are removed by this study's own solution of Komsa and Pasquarello's model for layered dielectrics. The single points are only of the charges that HSE06 holds. So small a cell can't show a shallow level. A layer's band edges are calculated apart, in the same functional on a k-mesh, and lined up by the potential at its inner atoms. They are the bulk material's, and lack a thin layer's confinement, though a monolayer's are those of the lone sheet. A crystal's have r²SCAN's shift from spin–orbit coupling, which nothing else has, and a glass's lie in the tails of its bands. No energy has vibrations or temperature.", "known_errors": "Against 10 measured activation energies of H₂'s reaction with dangling bonds and of the H's loss, with zero-point terms, HSE06 was 0.35 eV off on average (16% of their size). That missed our marks, but beat predicting no change between like cases. The others' mean misses were: HISS 0.36 eV (17%), r²SCAN 0.39 eV (18%). At the Si and Ge of a channel, its barriers counted from H₂ in the gas were on average 0.33 eV too low (21%), and its energies to free an H atom 0.48 eV too high (18%). Some of the measured barriers count from H₂ dissolved in the oxide, which could move that first error by 0.1 eV (6%) either way. Those are all in Si, SiGe, SiC or SiO₂, and no other material's, passivant's or step's energy was checked. r²SCAN's anharmonic X–H stretches were on average 2.6% from 12 measured ones, some of them on free surfaces. That failed our check, as it did no better between like cases than predicting no change. Against 10 measured levels of dangling bonds at Si and SiC under SiO₂, HSE06 was 0.58 eV off on average (28% of the gap). That failed our check, as it did no better between like cases than predicting no change. On Si its +1/0 levels were on average 0.31 eV too low (28%), and its 0/−1 levels 0.13 eV too high (12%). On SiC those of a C adatom over a second-layer C, which may not be the measured centre, were 2.01 eV too high (62%). Against 46 measured levels of main-group defects in bulk crystals, placed in the middle of such stacks' channels, HSE06 gave a value for 43, and was 0.13 eV off on average (7% of the gap). That missed our marks, but beat predicting no change between like cases. Against 24 measured levels of transition metals placed likewise, HSE06 was 0.18 eV off on average (13% of the gap). That passed our check. Against 9 measured levels in insulators, which are less surely assigned, HSE06 gave a value for 7, and was 0.54 eV off on average (8% of the insulator's calculated gap), mostly too low. That missed our marks, but beat predicting no change between like cases. Against 36 measured valence offsets at insulators, HSE06 was 0.73 eV off on average (36% of their size), mostly too low. That missed our marks, but beat predicting no change between like cases. HSE06's isotropic hyperfine couplings were a median of 22% from 9 measured ones. That missed our marks, but beat predicting no change between like cases. This stack's HSE06 barrier for holes from amorphous InGaZnO₄ into amorphous SiO₂, as a mean over its interfaces, is 0.81 eV (51%) under one laboratory's measurement. A 4×4 k-mesh moved r²SCAN's formation energies of seven defects by up to 0.03 eV (about 1%) in a stack on Si that is 12 Å wide, and a Si vacancy's by 0.18 eV (about 5%) in one of 11 Å. The search for forms had one round unless the method says two, and it can miss a lower one, above all in a glass. After one round, a harder search put some charge over 0.1 eV lower in r²SCAN in 18 of 70 random defects, by 0.55 eV on average (19% of those formation energies) and up to 1.3. After two, a third round did so in 8 of 50 others, by 0.47 eV on average (23% of those formation energies) and up to 1.0. A state with fewer than two unpaired electrons had our DFT code's light search for lower electronic states, and its standard one lowered none of 180 such states. In 139 defects, VASP's r²SCAN levels on the same structures differed by 0.02 eV on average (0.8% of the first layer's HSE06 gap). In 73 cases drawn at random, a wider search from another seed found a passivated form over 0.1 eV lower in r²SCAN for 21, by up to 3.44 eV (74% of its binding energy). In 69 cases, VASP's r²SCAN binding energy on the same structures differed by 0.03 eV on average (0.5%).", "notes": ["The lone interstitial: In HSE06's charge −1 it brings the new bonds Ga4–O225, In37–F246, Zn45–O140, Zn47–O231, Zn48–O114 and Zn48–F246. Charge +1 is lower in part of the gap, with holes in a new bond between two of the stack's anions beside the F. At the valence edge only the ion is used, since such a glass can trap holes in that way by itself.", "Bare: No vacancy was annealed. An ionic glass can close up around an ionised one, so charge +2 may reach lower forms, which would raise its levels. In two bulk cells of amorphous IGZO, anneals gained 0.5 to 0.9 eV, though much of that may have been the glass's own ageing.", "Bare: A level within about 1 eV of an edge of amorphous InGaZnO₄ may be that of a carrier which the glass traps by itself, beside the defect.", "With the passivant: Other charges were tried only in r²SCAN, which gave none that HSE06 took up. This cell can't show a shallow level."], "conventions": "Edges, levels and orbitals count from each functional's own valence edge of amorphous InGaZnO₄, where that layer comes nearest to the bare defect, though a lone interstitial inside that layer counts from the edge at its own place. A built-in field makes that edge vary with depth, which moves any energy that changes the charge. A binding energy is what it takes to remove the passivant, and a reaction energy is negative where passivation gives energy off. An energy at an edge or at mid-gap has the Fermi level there in amorphous InGaZnO₄, and each defect in its lowest held charge. Atoms keep their numbers in the clean stack, added ones follow those, and z runs across the layers. Each near atom is at its periodic image nearest the defect, so a bond may cross the cell's edge. An IAO charge is an atom's charge in our DFT code's intrinsic atomic orbitals.", "band_edges_eV": {"HSE06": {"amorphous InGaZnO₄": {"valence": 0.0, "conduction": 2.62}, "amorphous SiO₂": {"valence": -1.17, "conduction": 6.3}}, "HISS": {"amorphous InGaZnO₄": {"valence": 0.0, "conduction": 3.55}, "amorphous SiO₂": {"valence": -1.33, "conduction": 7.21}}, "TASK": {"amorphous InGaZnO₄": {"valence": 0.0, "conduction": 2.47}, "amorphous SiO₂": {"valence": -1.39, "conduction": 7.11}}, "r²SCAN": {"amorphous InGaZnO₄": {"valence": 0.0, "conduction": 1.51}, "amorphous SiO₂": {"valence": -1.19, "conduction": 5.18}}}, "binding_energy_eV": {"against a free F atom": {"with both in charge +1": {"HSE06": 5.47, "HISS": 5.73, "r²SCAN": 5.73}, "at the valence edge": {"HSE06": 3.18, "HISS": 2.81, "r²SCAN": 4.45}, "at mid-gap": {"HSE06": 4.49, "HISS": 4.59, "r²SCAN": 5.2}, "at the conduction edge": {"HSE06": 5.05, "HISS": 4.94, "r²SCAN": 5.59}}, "against interstitial F, as found at one place 5.1 Å into the amorphous InGaZnO₄": {"at the valence edge, with that as the fluoride ion": {"HSE06": 2.55, "r²SCAN": 2.51}, "at mid-gap, with that as the fluoride ion": {"HSE06": 2.55, "r²SCAN": 2.51}, "at the conduction edge, with that as the fluoride ion": {"HSE06": 1.8, "r²SCAN": 2.14}, "at mid-gap, with that in its lowest charge, which in HSE06 is +1": {"HSE06": 2.14, "r²SCAN": 2.51}}}, "reaction_energy_at_mid-gap_eV": {"exchanging atoms with F₂ molecules": {"HSE06": -3.71, "HISS": -3.94, "r²SCAN": -4.35}, "from HF, giving off 1/2 H₂": {"HSE06": -0.81, "HISS": -0.9, "r²SCAN": -1.53}}, "effect on the gap of amorphous InGaZnO₄": {"bare, it has a deep level in the gap; with the passivant, it has the charge +1 across the gap, as a fixed charge or an ionised donor": ["HSE06", "HISS", "r²SCAN"]}, "lowest_held_charges_as_the_Fermi_level_rises_through_that_gap": {"bare": {"HSE06": ["+2", "0"], "HISS": ["+2", "0"], "TASK": ["+2", "+1", "0"], "r²SCAN": ["+2", "+1", "0"]}, "passivated": {"HSE06": ["+1"], "HISS": ["+1"], "r²SCAN": ["+1"]}}, "charge_transition_levels_eV": {"bare": {"+2/+1, which are never the lowest together in HSE06": {"HSE06": 2.29, "HISS": 2.92, "TASK": 1.4, "r²SCAN": 1.28}, "+2/0": {"HSE06": 2.25, "HISS": 2.84, "TASK": 1.45, "r²SCAN": 1.33}, "+1/0, which are never the lowest together in HSE06": {"HSE06": 2.21, "HISS": 2.77, "TASK": 1.5, "r²SCAN": 1.37}}, "passivated": "No deep level was found."}, "agreement_of_the_functionals": {"spread_of_the_binding_energy_at_mid-gap": "0.71 eV, or 16% of HSE06's binding energy", "all_give_the_reaction_with_the_elements_one_sign": true, "all_give_one_effect_on_the_gap": true}, "bare_at_mid-gap_in_HSE06": [{"charge": "+2", "net_spin_moment_mu_B": 0, "atoms": [{"atom": "Zn55", "bonds_angstrom": {"O181": 1.887, "O95": 1.989, "O227": 1.998, "O189": 2.236}, "bond_angles_degrees": [79.1, 88.0, 89.2, 117.1, 137.5, 157.5], "iao_charge": 1.5, "iao_charge_in_the_clean_stack": 1.51}, {"atom": "Ga6", "bonds_angstrom": {"O201": 1.895, "O81": 1.949, "O213": 1.957, "O198": 1.959, "O115": 2.049}, "iao_charge": 1.13, "iao_charge_in_the_clean_stack": 1.11}, {"atom": "In38", "bonds_angstrom": {"O125": 1.985, "O68": 2.017, "O98": 2.062, "O189": 2.142}, "bond_angles_degrees": [82.1, 86.4, 88.6, 118.2, 136.0, 150.1], "iao_charge": 1.17, "iao_charge_in_the_clean_stack": 1.16}, {"atom": "In27", "bonds_angstrom": {"O231": 2.08, "O89": 2.132, "O192": 2.169, "O221": 2.196, "O232": 2.238, "O121": 2.276}, "iao_charge": 1.17, "iao_charge_in_the_clean_stack": 1.17}, {"atom": "O225", "bonds_angstrom": {"Zn47": 1.954, "Zn45": 1.986, "In35": 2.126, "Zn51": 2.297}, "bond_angles_degrees": [78.8, 79.6, 87.2, 98.7, 124.5, 131.3], "iao_charge": -1.23, "iao_charge_in_the_clean_stack": -1.12}, {"atom": "Zn51", "bonds_angstrom": {"O106": 1.872, "O187": 1.965, "O122": 1.973, "O225": 2.297}, "bond_angles_degrees": [74.7, 85.5, 86.5, 91.1, 117.6, 144.0], "iao_charge": 1.49, "iao_charge_in_the_clean_stack": 1.51}, {"atom": "O201", "bonds_angstrom": {"Ga6": 1.895, "Ga12": 1.941, "Zn57": 1.992}, "bond_angles_degrees": [96.0, 107.5, 143.8], "iao_charge": -0.97, "iao_charge_in_the_clean_stack": -1.05}, {"atom": "Zn59", "bonds_angstrom": {"O222": 1.971, "O119": 1.988, "O90": 1.993, "O117": 2.029}, "bond_angles_degrees": [84.6, 89.8, 91.7, 109.7, 128.3, 156.5], "iao_charge": 1.55, "iao_charge_in_the_clean_stack": 1.54}], "distances_across_the_defect_angstrom": {"Zn55–In38": 3.4, "Ga6–In38": 4.24, "Zn55–Ga6": 4.28}, "new_bonds_angstrom": {"Ga6–O213": 1.96, "Zn45–O140": 2.13, "Zn51–O225": 2.3, "Zn55–O189": 2.24}, "broken_bonds_angstrom": {"In27–O225": 3.31, "Zn51–O201": 3.36, "Zn59–O95": 2.94, "Zn60–O98": 2.52}, "largest_move_of_a_host_atom_angstrom": {"within 5 Å": 0.88, "beyond": 0.61}, "included_correction_for_periodic_images_eV": 0.28}], "passivated_in_HSE06": [{"charge": "+1", "net_spin_moment_mu_B": 0, "atoms": [{"atom": "F246", "bonds_angstrom": {"Zn55": 2.052, "In38": 2.13}, "bond_angles_degrees": [100.0], "iao_charge": -0.61}], "new_bonds_angstrom": {"Ga6–O213": 1.98, "In38–F246": 2.13, "Zn55–F246": 2.05}, "largest_move_of_a_host_atom_angstrom": {"within 5 Å": 0.45, "beyond": 0.15}, "included_correction_for_periodic_images_eV": 0.1, "near_atoms_angstrom": {"F246": [0.0, 0.0, 0.0], "Zn55": [0.81, -1.67, 0.88], "In38": [-1.13, 0.77, 1.64], "Ga6": [1.17, 1.59, -1.6], "O81": [-0.83, 1.63, -2.08], "In23": [-2.43, 0.3, -1.48], "O189": [0.19, -0.45, 2.83], "O75": [-1.44, -1.28, -2.22], "O201": [2.73, 1.07, -0.46], "O115": [0.8, 2.86, -0.18], "O95": [1.03, -2.63, -0.99], "O98": [-2.76, 1.16, 0.36], "Zn42": [0.47, -1.55, -2.61], "O198": [1.62, 0.12, -2.78], "O181": [2.46, -1.26, 1.71], "O227": [-0.67, -2.94, 1.29], "Ga12": [2.26, 2.44, 0.91]}}], "higher_forms_with_the_passivant": {"charge +1": {"r²SCAN": [{"eV_higher": 0.75, "net_spin_moment_mu_B": 0, "new_bonds_angstrom": {"Ga6–F246": 2.06, "In23–O185": 2.37, "In38–F246": 2.14, "In40–O224": 2.39, "Zn55–O75": 1.99, "Zn55–O88": 1.91, "Zn55–O134": 1.94, "Zn55–O228": 2.12}, "broken_bonds_angstrom": {"Ga7–O68": 2.87, "In40–O88": 2.5, "Zn55–O95": 3.75, "Zn55–O181": 6.23, "Zn55–O227": 3.24, "Zn59–O90": 2.8, "Zn60–O62": 2.74}}]}}, "charges_tried_and_not_held_with_the_passivant": {"r²SCAN": {"0": "an electron lay in the stack's own empty states, wholly or in part"}}, "run_times": ["r²SCAN relaxation in our DFT code, 53 runs (244 to 246 atoms): 90 to 851 s each on 16 vCPUs (AMD EPYC, Intel Xeon).", "search of the defect's forms with the learned potential PET-MAD, 6 runs (244 to 246 atoms): 206 to 599 s each on 16 vCPUs (AMD EPYC).", "r²SCAN single point with a search for lower states in our DFT code, 9 runs (244 to 246 atoms): 126 to 339 s each on 16 vCPUs (AMD EPYC, Intel Xeon).", "r²SCAN rough single points on the proposed forms in our DFT code, 13 runs (244 to 246 atoms): 38 to 173 s each on 16 vCPUs (AMD EPYC, AMD EPYC 9755, Intel Xeon Platinum 8488C).", "relaxations with a learned potential, and not DFT, 14 runs (244 to 246 atoms): 8 to 21 s each on one shared H100.", "HSE06 relaxation in our DFT code, 3 runs (245 to 246 atoms): 22 to 34 s each on one H200.", "HSE06 single point with a search for lower states in our DFT code, 4 runs (245 to 246 atoms): 34 to 49 s each on one H200.", "HSE06 relaxation in our DFT code, 5 runs (244 to 245 atoms): 323 to 756 s each on 16 vCPUs (AMD EPYC).", "HSE06 single point with a search for lower states in our DFT code, 4 runs (244 to 245 atoms): 535 to 1,165 s each on 32 vCPUs (AMD EPYC).", "HISS single point with a search for lower states in our DFT code, 4 runs (244 to 245 atoms): 51 to 93 s each on one H200.", "TASK single point with a search for lower states in our DFT code, 4 runs (244 to 245 atoms): 119 to 348 s each on 16 vCPUs (AMD EPYC).", "HISS single point with a search for lower states in our DFT code (245 atoms): 1,356 s on 32 vCPUs (Intel Xeon).", "HSE06 relaxation in our DFT code, 2 runs (246 atoms): 17 to 43 s each on one H100."]}